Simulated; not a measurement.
{"formula": "V5B2P", "space_group": "I4/mcm", "property": "Bader charges", "method": {"name": "r²SCAN, with Bader's analysis of the density", "program": "our DFT code", "known_error": "In our tests on over 100 crystals, our DFT code's and VASP's mean charges of an element differed by 0.01 e in the median, and by about 0.3 e at most, in perchlorates, where our DFT code's match a calculation with all the electrons."}, "notes": ["Sites are numbered by element in the order of the structure's list, and are given only where an element's atoms differ by 0.05 e or more.", "A Bader charge is not an oxidation state: in a salt it's usually smaller, and in an alloy it also counts how the atoms share the space.", "Our own script averages the atoms' charges, and gives any maximum of the density on a bond between two like atoms of a non-metal or metalloid to those atoms.", "Electrons between the atoms, as in an electride, count as an atom's unless the density has a maximum there."], "structure": {"cell": {"a": 5.706, "c": 10.553}, "sites": [["V", "4c", 0, 0, 0], ["V", "16l", 0.1694, 0.6694, 0.14], ["B", "8h", 0.3849, 0.8849, 0], ["P", "4a", 0, 0, 0.25]], "relaxed_in": "r²SCAN", "starting_structure": "a calculated one from the Alexandria database"}, "values": {"mean_charges_e": {"V": 0.92, "B": -1.39, "P": -1.84}, "charges_of_unlike_sites_e": {"V1": 0.86, "V2": 0.94}, "mean_basin_volumes_Å3": {"V": 9.7, "B": 10.2, "P": 16.9}}, "ground_state": {"method": "r²SCAN", "program": "our DFT code", "energy_above_hull_meV_per_atom": 0, "magnetic_order": "none"}, "run_times": {"this_property": ["Our DFT code, r²SCAN single point with Bader charges (16 atoms, 600 k-points): 51 s on 4 vCPUs (AMD EPYC)."]}}